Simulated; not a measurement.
{"formula": "C14H14BrNO5", "space_group": "P2_1", "property": "Bader charges", "method": {"name": "r²SCAN+rVV10, with Bader's analysis of the density", "program": "our DFT code", "known_error": "In our tests on over 100 crystals, our DFT code's and VASP's mean charges of an element differed by 0.01 e in the median, and by about 0.3 e at most, in perchlorates, where our DFT code's match a calculation with all the electrons."}, "notes": ["Sites are numbered by element in the order of the structure's list, and are given only where an element's atoms differ by 0.05 e or more.", "A Bader charge is not an oxidation state: in a salt it's usually smaller, and in an alloy it also counts how the atoms share the space.", "Our own script averages the atoms' charges, and gives any maximum of the density on a bond between two like atoms of a non-metal or metalloid to those atoms.", "The remaining notes are on the crystal's structure and ground state.", "In a crystal of molecules, the gap in r²SCAN+rVV10 was typically 35 to 45% narrower than by G₀W₀ in our tests."], "values": {"mean_charges_e": {"C": 0.22, "H": 0.08, "O": -0.91, "N": 0.44, "Br": -0.11}, "charges_of_unlike_sites_e": {"C1": -0.01, "C2": 1.65, "C3": 0.05, "C4": 0.0, "C5": 0.43, "C6": 0.23, "C7": 1.04, "C8": -0.03, "C9": -0.05, "C10": -0.03, "C11": 0.02, "C12": -0.07, "C13": 0.02, "C14": -0.12, "H1": 0.08, "H2": 0.07, "H3": 0.13, "H4": 0.09, "H5": 0.08, "H6": 0.05, "H7": 0.05, "H8": 0.05, "H9": 0.1, "H10": 0.07, "H11": 0.09, "H12": 0.04, "H13": 0.08, "H14": 0.1, "O1": -1.23, "O2": -1.13, "O3": -1.21, "O4": -0.5, "O5": -0.48}, "mean_basin_volumes_Å3": {"C": 8.8, "H": 6.2, "O": 17.3, "N": 6.6, "Br": 35.5}}, "structure": {"cell": {"a": 9.293, "b": 6.436, "c": 11.969, "beta": 106.62}, "sites": [["C", "2a", 0.0706, 0, 0.2244], ["C", "2a", 0.0971, 0.1301, 0.3353], ["C", "2a", 0.097, 0.5075, 0.8486], ["C", "2a", 0.1186, 0.7805, 0.2721], ["C", "2a", 0.1143, 0.7897, 0.3988], ["C", "2a", 0.1465, 0.7278, 0.8883], ["C", "2a", 0.1734, 0.0702, 0.1517], ["C", "2a", 0.2005, 0.4083, 0.7868], ["C", "2a", 0.2252, 0.4961, 0.687], ["C", "2a", 0.2703, 0.2208, 0.8282], ["C", "2a", 0.3092, 0.3916, 0.6258], ["C", "2a", 0.334, 0.1169, 0.2142], ["C", "2a", 0.3575, 0.1163, 0.7694], ["C", "2a", 0.3727, 0.2018, 0.6675], ["H", "2a", 0.0128, 0.7232, 0.4124], ["H", "2a", 0.045, 0.6608, 0.2223], ["H", "2a", 0.0648, 0.8079, 0.9221], ["H", "2a", 0.1016, 0.4171, 0.9269], ["H", "2a", 0.1746, 0.8208, 0.8218], ["H", "2a", 0.1761, 0.6449, 0.6539], ["H", "2a", 0.213, 0.7195, 0.4587], ["H", "2a", 0.2321, 0.7454, 0.2687], ["H", "2a", 0.2568, 0.1559, 0.9082], ["H", "2a", 0.322, 0.4547, 0.5455], ["H", "2a", 0.3459, 0.2862, 0.215], ["H", "2a", 0.369, 0.0625, 0.3042], ["H", "2a", 0.4071, 0.0528, 0.1657], ["H", "2a", 0.4122, -0.0279, 0.8037], ["O", "2a", 0.0957, 0.3175, 0.3412], ["O", "2a", 0.1185, 0.0085, 0.4291], ["O", "2a", 0.1256, 0.0842, 0.0462], ["O", "2a", 0.2768, 0.6255, 0.0771], ["O", "2a", 0.3998, 0.8013, 0.9804], ["N", "2a", 0.286, 0.7171, 0.9898], ["Br", "2a", 0.4828, 0.0522, 0.582]], "relaxed_in": "r²SCAN+rVV10", "starting_structure": "a measured one from the Crystallography Open Database"}, "ground_state": {"method": "r²SCAN+rVV10", "program": "our DFT code", "energy_above_hull_meV_per_atom": 340, "magnetic_order": "none"}, "notes_on_the_results": {"notes": ["The remaining notes are on the crystal's structure and ground state.", "Its volume ends 8% smaller than in the measured structure from which it began. The calculation leaves out thermal and zero-point expansion."]}, "run_times": {"this_property": ["Our DFT code, r²SCAN+rVV10 single point with Bader charges (70 atoms, 60 k-points): 81 s on 16 vCPUs (Intel Xeon)."]}}